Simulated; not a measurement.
{"formula": "Ba2Sr5Bi3P2", "space_group": "I4/mmm", "property": "relaxed structure and formation energy", "method": {"name": "r²SCAN+rVV10", "program": "dft"}, "notes": ["A learned potential took the relaxation's first steps, and DFT finished it. No distortion of lower symmetry was looked for, except any that an order of spins or orbitals brings, so the crystal may be unstable against one.", "The values with spin–orbit coupling rest on a further run, with no atom moved. All the others leave it out.", "The hull is built from a list of measured and predicted phases of these elements, in the same method. Most of those were relaxed by a learned potential and then loosely by DFT, which in a few left the potential's cell as it was.", "Without spin–orbit coupling, which lowers free atoms of Tl, Pb, Bi and Po, the cohesive energy is too high.", "The states at the Fermi level are averaged over about 0.1 eV.", "A label such as Sr1 counts that element's sites, in the structure's order.", "Our list of phases has no other structure of this formula, so none was compared."], "structure": {"cell": {"a": 5.684, "c": 29.424}, "sites": [["Ba", "4e", 0, 0, 0.2044], ["Sr", "2a", 0, 0, 0], ["Sr", "8g", 0, 0.5, 0.0978], ["Bi", "2b", 0, 0, 0.5], ["Bi", "4e", 0, 0, 0.3256], ["P", "4e", 0, 0, 0.0985]], "relaxed_in": "r²SCAN+rVV10", "before_relaxation": {"source": "a calculated one from the Alexandria database", "space_group": "I4/mmm", "cell": {"a": 5.729, "c": 29.75}, "sites": [["Ba", "4e", 0, 0, 0.204], ["Sr", "2a", 0, 0, 0], ["Sr", "8g", 0, 0.5, 0.0975], ["Bi", "2b", 0, 0, 0.5], ["Bi", "4e", 0, 0, 0.3255], ["P", "4e", 0, 0, 0.0982]]}}, "values": {"formation_energy_eV_per_atom": -1.118, "energy_above_hull_meV_per_atom": 102, "cohesive_energy_eV_per_atom": 3.53, "band_gap_eV": 0.0, "states_at_fermi_level_per_eV_per_atom": 0.36, "unenhanced_sommerfeld_coefficient_mJ_per_K2_per_mol_of_atoms": 0.85, "density_g_per_cm3": 4.9, "volume_Å3_per_atom": 39.61, "magnetic_order": "none", "formation_energy_with_spin_orbit_eV_per_atom": -1.12, "band_gap_with_spin_orbit_eV": 0.0, "states_at_fermi_level_with_spin_orbit_per_eV_per_atom": 0.35, "dimensions_of_bonding": 3, "is_polar": false, "nearest_neighbours_Å": {"Sr–P": 2.84, "Ba–P": 3.12, "Ba–Bi": 3.57, "Sr–Bi": 3.63}, "neighbours": {"Ba": "1 P at 3.12 Å and 5 Bi (1 at 3.57 and 4 at 4.12 Å)", "Sr1": "2 P at 2.90 Å (180° apart) and 4 Bi at 4.02 Å", "Sr2": "2 P at 2.84 Å (179° apart), 4 Bi (2 at 3.63 and 2 at 4.04 Å) and 6 Sr (4 at 4.02 and 2 at 4.04 Å)", "Bi1": "12 Sr (4 at 4.02 and 8 at 4.04 Å) [cuboctahedron]", "Bi2": "5 Ba (1 at 3.57 and 4 at 4.12 Å) and 4 Sr at 3.63 Å", "P": "5 Sr (4 at 2.84 and 1 at 2.90 Å) and 1 Ba at 3.12 Å [PSr₅Ba octahedron]"}, "lowest_mixture_of_other_formulas": [{"formula": "Sr3BiP", "space_group": "Pnma", "share_of_atoms": 0.595, "formation_energy_eV_per_atom": -1.222, "structure_is_by_analogy": true}, {"formula": "Ba5Bi4", "space_group": "Cmce", "share_of_atoms": 0.214, "formation_energy_eV_per_atom": -1.187, "structure_is_by_analogy": true}, {"formula": "Sr5P4", "space_group": "Cmce", "share_of_atoms": 0.107, "formation_energy_eV_per_atom": -1.302, "structure_is_by_analogy": true}, {"formula": "Ba4Bi3", "space_group": "Pbam", "share_of_atoms": 0.083, "formation_energy_eV_per_atom": -1.189, "structure_is_by_analogy": true}], "energy_above_that_mixture_meV_per_atom": 102}, "notes_on_the_results": {"notes": ["The formation energy is relative to bcc Ba, fcc Sr (ferromagnetic in r²SCAN+rVV10, unlike the real metal; the moments lower that metal by about 8 meV per Sr atom), rhombohedral Bi and black P (measured enthalpies usually start from red P or else from white P, which lies higher).", "The Ba₄Bi₃ in the mixture lies 22 meV per atom below a measured form, which is in space group I-43d (COD 4344123).", "No moments survive from a start with parallel spins."], "on_the_method": {"known_error": "On compounds with a large volume per atom in our tests, it missed measured formation enthalpies by 0.06 eV per atom and volumes by 1.7% on average. Its competing phases and elements may have used any of our builds. Put on one zero, their energies agreed within 0.13 meV per atom in nine of ten, but about one magnetic run in fifty ended in another state."}}, "run_times": {"relaxation_and_ground_state": ["The learned potential PET-MAD, first guess at the structure, which DFT may not use (12 atoms): 9 s on 4 vCPUs (Intel Xeon).", "r²SCAN+rVV10 single point, 3 runs (12 atoms): from 11 s (72 k-points, light settings) to 21 s (72 k-points, spin-polarised, light settings) on 4 vCPUs (AMD EPYC), summing to 47 s.", "r²SCAN+rVV10 relaxation, 2 runs (12 atoms): 10 s (243 k-points, 2 steps) and 14 s (100 k-points, 6 steps) on 16 vCPUs (AMD EPYC).", "r²SCAN+rVV10 single point with band energies (12 atoms, 100 k-points, bands at 60 k-points): 10 s on 16 vCPUs (AMD EPYC).", "r²SCAN+rVV10 single point with density of states (12 atoms, 49 k-points, 392-point k-mesh for the density of states): 12 s on 16 vCPUs (AMD EPYC).", "r²SCAN+rVV10+SOC single point with density of states (12 atoms, 49 k-points, 392-point k-mesh for the density of states): 30 s on 16 vCPUs (AMD EPYC).", "Together these used 24 vCPU-minutes."]}}